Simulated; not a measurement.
{"formula": "CoSeO3·H2O", "space_group": "P2_1/c", "property": "effective masses", "method": {"name": "r²SCAN+U+rVV10 without spin–orbit coupling or phonons, as the bare bands' conductivity masses, averaged over each edge's carriers at 300 K", "program": "The DFT code and BoltzTraP2 26.3.1"}, "notes": ["A carrier's mass is the harmonic mean over directions.", "The distance to the next band is the least at one k-point, among the states within 0.1 eV of the edge.", "The moments are held in their order, which a real crystal may have lost at 300 K. Another order, even of nearly the same energy, can halve or double a heavy mass.", "Values are capped at 50 mₑ. A heavier mass is only rough, and the interpolation's noise can make it far too light.", "These masses can depend strongly on the U, and with the same U two codes differed by a quarter in one of our tests. Real carriers in such a crystal may hop as small polarons, which are left out.", "Coordinates of k are in the reciprocal axes of the conventional cell.", "The remaining notes are on the crystal's structure and ground state.", "In our tests on oxides, the gap in r²SCAN with a U missed measured ones by 0.5 eV on average, and was about as often too wide as too narrow.", "r²SCAN+U+rVV10 can choose the wrong magnetic order, or give one to a crystal that really has none."], "caution": "Some of these results are doubtful; see the notes after them.", "values": {"electron_mass_mₑ": 35, "electron_masses_by_direction_mₑ": {"at 2° from a": 20, "along b": "over 50", "at 2° from the normal to the ab plane": "over 50"}, "electron_mass_within_layers_mₑ": 30, "electron_density_of_states_mass_mₑ": 22, "effective_density_of_conduction_states_at_300_K_per_cm3": 2.6e+21, "conduction_bottom_at": "near k = (0.5, 0.06, −0.14)", "distance_to_the_next_conduction_band_of_its_spin_eV": 0.0, "hole_mass_mₑ": 3.9, "hole_masses_by_direction_mₑ": {"at 5° from the normal to the ab plane": 2.0, "at 5° from a": 4.2, "along b": 48}, "hole_mass_within_layers_mₑ": 2.7, "hole_density_of_states_mass_mₑ": 7.1, "effective_density_of_valence_states_at_300_K_per_cm3": 4.8e+20, "valence_top_at": "Γ", "distance_to_the_next_valence_band_of_its_spin_eV": 0.0}, "structure": {"cell": {"a": 4.77, "b": 12.782, "c": 7.307, "beta": 129.36}, "sites": [["Co", "4e", 0.2038, 0.2318, 0.3835], ["H", "4e", 0.2611, 0.6104, 0.9577], ["H", "4e", 0.4477, 0.6277, 0.2238], ["Se", "4e", 0.3801, 0.5979, 0.6141], ["O", "4e", 0.047, 0.6295, 0.6205], ["O", "4e", 0.2556, 0.1737, 0.6633], ["O", "4e", 0.2988, 0.674, 0.3864], ["O", "4e", 0.5026, 0.1113, 0.3845]], "relaxed_in": "r²SCAN+U+rVV10 (U = 2.3 eV on Co)", "starting_structure": "a calculated one from the Materials Project"}, "ground_state": {"method": "r²SCAN+U+rVV10", "program": "dft", "energy_above_hull_meV_per_atom": 8, "magnetic_order": "antiferromagnetic"}, "notes_on_the_results": {"notes": ["Electrons, whose edge lies at a point near k = (0.5, 0.06, −0.14): 19.6 mₑ at 2° from a, 51 along b and 67 at 2° from the normal to the ab plane, with a harmonic mean of 35.1. Within the layers the mass runs from 19.6 mₑ at 2° from a to 67 at 2° from the normal to the ab plane, with a harmonic mean of 30.4, or 28.2 with the heavier counted as 50. Their density-of-states mass, with all bands and valleys, is 22.3 mₑ. At the edge's own wavevector, the next band of its spin lies 0.02 eV higher. Among the states within 0.1 eV of the edge, that vertical distance falls to zero.", "Two bands of one spin meet at the valence top.", "HSE06 puts the conduction bottom at zone-boundary point k = (0.5, 0, 0), so the electrons' masses may differ from these.", "HSE06 puts the valence top at zone-boundary point k = (0, 0.5, 0), so the holes' masses may differ from these."], "on_the_method": {"known_error": "We have no test on magnets or on bands as narrow as its electrons' and holes', whose masses depend strongly on the functional and the U, and whose real carriers often hop as small polarons."}}, "run_times": {"this_property": ["r²SCAN+U+rVV10 single point with band energies, 6 runs (32 atoms, 112 k-points, spin-polarised): from 54 s (bands at 2 k-points) to 9.1 min (bands at 320 k-points) on 16 vCPUs, summing to 19 min.", "BoltzTraP2, band interpolation and Boltzmann transport (32 atoms, 18 bands, 377 irreducible k-points): 14 s on 4 vCPUs (AMD EPYC).", "Together these used 5.2 vCPU-hours."]}}